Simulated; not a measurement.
{"formula": "Ca3InO", "space_group": "Pm-3m", "property": "magnetic ground state among collinear orders", "method": {"name": "r²SCAN", "program": "dft", "known_error": "On metals with no moment on V to Ni or in an f shell in our tests, it told rightly whether a magnet has a net moment or is an antiferromagnet in 4 of 7, gave moments to 7 of 18 that have no magnetic order, and made weak magnets' moments several times too large. Its competing phases and elements may have used one too. Put on one zero, their energies agreed within 0.13 meV per atom in nine of ten, but about one magnetic run in fifty ended in another state."}, "notes": ["The moments are spins alone, and a site's is that within a sphere whose radius is about 0.4 of its atom's shortest bond.", "The polarisation is averaged over about 0.1 eV.", "This is the lowest state found from six collinear starts."], "caution": "Some of these results are doubtful; see the notes after them.", "values": {"magnetic_order": "ferromagnetic", "kind_of_order_is_decided_in_this_method": false, "net_moment_μB_per_formula_unit": 0.31, "magnetisation_T": 0.031, "site_moments_μB": {"In": 0.11}, "spin_polarisation_at_fermi_level_percent": 9}, "structure": {"cell": {"a": 4.86}, "sites": [["Ca", "3c", 0, 0.5, 0.5], ["In", "1a", 0, 0, 0], ["O", "1b", 0.5, 0.5, 0.5]], "relaxed_in": "r²SCAN", "starting_structure": "a calculated one, made by putting other elements into a structure from the Materials Project or the Crystallography Open Database and relaxing it with the learned potential PET-OMat"}, "ground_state": {"method": "r²SCAN", "program": "dft", "energy_above_hull_meV_per_atom": 0}, "notes_on_the_results": {"notes": ["Its moments are too faint for the states to be ranked, so the kind of order isn't decided.", "DFT often gives a metal weak moments that the real one lacks, so this one's may not be real."]}}